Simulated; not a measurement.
{"formula": "V4NiRu5", "space_group": "P4/mmm", "property": "optical response and colour of a metal", "method": {"name": "r²SCAN", "program": "dft", "known_error": "In our tests on 21 metals, its reflectance near 633 nm missed the measured one by 4 percentage points in the median, but by 19 to 28 in copper, TiN and AuAl₂, and in an earlier test by 38 in VN."}, "notes": ["The spectrum is that of independent particles, without local fields or spin–orbit coupling. The free electrons' damping isn't calculated, but taken as 0.1 eV. The transitions between bands are smeared by 0.1 eV, and their lifetimes, which would smooth peaks and dips, are left out.", "A reflectance is a flat surface's at normal incidence, and the colour is that of its mirror reflection in daylight. They and ε are means over polarisations. The film is free-standing and has that mean ε, and the sunlight is AM1.5G. The sphere is far smaller than the wavelength, and a value for a range is a mean over photon energy.", "These are the figures of the magnetic order that is given, and can change much with that order. The plasma energy and colour can be far off if the moments are false.", "The lowest plasmon is taken as the first energy at which ε₁ rises through zero with an ε₂ under 2, or under 5 if that zero is sharp. The strongest peak of energy loss can lie far higher. Over 8 eV ε₁ often grazes zero, so the plasmon can be many eV wide, and another zero could have counted. Its energy hasn't been tested against measurement.", "The remaining notes are on the crystal's structure and ground state.", "r²SCAN can give a metal moments that are too large, or that the real one lacks, and can choose the wrong order."], "values": {"unscreened_plasma_energy_of_free_electrons_eV": 3.4, "least_unscreened_plasma_energy_over_polarisations_eV": 2.46, "polarisation_of_plasmon_and_onset": "across c", "lowest_plasmon_eV": 10.83, "interband_onset_eV": null, "reflectance_percent": {"450 nm": 66, "550 nm": 63, "633 nm": 62, "650 nm": 62}, "permittivity_at_633_nm": {"ε1": 7.8, "ε2": 41}, "interband_ε2": {"0.5 eV": 123, "0.75 eV": 78, "1 eV": 53, "1.25 eV": 40, "1.5 eV": 42, "2 eV": 41, "3 eV": 34, "5 eV": 11}, "colour_CIELAB": {"L*": 83, "a*": 0, "b*": -2, "C*": 2}, "sunlight_absorbed_by_an_opaque_piece_percent": 35, "daylight_through_a_10_nm_film_percent": 9, "width_of_hyperbolic_range_eV": 0.0, "absorption_of_a_small_sphere_in_water_um2_per_um3": {"400 to 700 nm": 6.5, "700 to 1350 nm": 3.0}, "mean_interband_ε2_from_800_to_2500_nm": 61}, "structure": {"cell": {"a": 3.013, "c": 14.481}, "sites": [["V", "2g", 0, 0, 0.1849], ["V", "2g", 0, 0, 0.3955], ["Ni", "1a", 0, 0, 0], ["Ru", "1d", 0.5, 0.5, 0.5], ["Ru", "2h", 0.5, 0.5, 0.0972], ["Ru", "2h", 0.5, 0.5, 0.2958]], "relaxed_in": "r²SCAN", "starting_structure": "a calculated one from the Alexandria database"}, "ground_state": {"method": "r²SCAN", "program": "dft", "energy_above_hull_meV_per_atom": 45, "magnetic_order": "ferrimagnetic"}, "notes_on_the_results": {"notes": ["The free electrons' plasma energy is 3.40 eV (3.8 across c and 2.5 along c). The plasmon is given for light polarised across c, where the crystal conducts best. That polarisation's ε₁ first rises through zero at 1.11 eV, but with an ε₂ of 44 that is too damped to count as a plasmon. The lowest zero that is sharp, or has little loss, is the plasmon at 10.83 eV.", "For light polarised across c, the ε₂ of the transitions between bands is already over 1 at 0.3 eV, the lowest energy that is looked at, so no onset is given. A clear window, in which it stays under 1 just above the plasmon, is looked for only where the plasmon lies under 5 eV.", "The absorption of a small sphere of it in water has no strong, clear peak between 0.5 and 5 eV, but rises to 35 μm² per μm³ by 5 eV. The sphere's plasmon needs ε₁ near −3.5 and a small ε₂.", "From 0.3 eV, the lowest energy that is looked at, to 0.54 eV, ε₁ is negative for one polarisation and positive for another. But to count as hyperbolic it has to be larger in size than ε₂ in both, and no such range is 0.05 eV wide. Within that stretch it comes nearest at 0.36 eV, where ε is −50 + 168i across c and 39 + 183i along c."]}, "run_times": {"this_property": ["r²SCAN single point with independent-particle optics (10 atoms, 676 k-points, 338-point k-mesh for the optics, 171 bands, k·p interpolation between the k-points, spin-polarised): 4.1 min on 4 vCPUs (AMD EPYC)."]}}